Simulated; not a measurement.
{"formula": "Li4HfRuO6", "space_group": "C2", "property": "orbital make-up of the electronic states", "method": {"name": "r²SCAN, with Löwdin's projections of the states", "program": "our DFT code", "known_error": "In our tests on 61 crystals, our DFT code and VASP agreed within 0.05 eV on a centre and 1 point on a share nine times in ten, but another choice of orbitals often changes a share by 10 to 60% of itself, and typically moves a centre by 0.1 eV, or by 0.3 for an early metal's d and 0.7 for a metal's p."}, "notes": ["Our DFT code projects the states on free atoms' orbitals, made orthogonal by Löwdin's method, and our own script averages over energy, so counts and shares are approximate.", "A shell's centre is the mean energy of the middle 80% of its filled states, over all its element's atoms, and its marks are the means around their 10% and 90% points. Its count includes its share of the bonds, so a formally empty shell has one too.", "What a shell has below the lowest energy that is counted, as in the 2s bands of N, O and F, is left out, so its count can be short.", "Energies are from the valence-band top, and states are counted down to −12 eV. A shell may have gaps between its marks, so its centre is a mean and needn't be a level. Weight in a distant band can pull a mark far out, and the centre too.", "The shares of the highest filled and the lowest empty state are means over any states that are degenerate with them. Those within 0.3 eV can differ, since a flatter band nearby can outweigh that state.", "The rest of the states lies in shells that aren't named, such as most elements' outer s, or in no orbital, as between the atoms. Most metals' empty p shells aren't projected on, so their neighbours' counts and shares take in part of that weight.", "These states are calculated without spin–orbit coupling, which would split Hf 5d.", "The remaining notes are on the crystal's structure and ground state.", "The magnetic orders were compared without spin–orbit coupling, which is strong on Ru, and can change which is lowest.", "r²SCAN can choose the wrong magnetic order, or give one to a crystal that really has none."], "caution": "The crystal's structure or ground state is in some doubt; see the notes after the results.", "structure": {"cell": {"a": 5.194, "b": 8.987, "c": 5.173, "beta": 109.26}, "sites": [["Li", "2a", 0, 0, 0], ["Li", "2a", 0, 0.3141, 0], ["Li", "2a", 0, 0.6855, 0], ["Li", "2b", 0, 0.1657, 0.5], ["Hf", "2b", 0, 0.4972, 0.5], ["Ru", "2b", 0, 0.8338, 0.5], ["O", "4c", 0.2306, 0.6693, 0.7358], ["O", "4c", 0.2465, 0.8351, 0.2634], ["O", "4c", 0.2439, 0.9859, 0.7376]], "relaxed_in": "r²SCAN", "starting_structure": "a calculated one from the Open Quantum Materials Database"}, "values": {"filled_shells": {"Hf 5d": {"electrons_per_atom": 1.8, "centre_eV": -5.19, "lower_mark_eV": -6.5, "upper_mark_eV": -3.4}, "Ru 4d": {"electrons_per_atom": 5.9, "centre_eV": -4.1, "lower_mark_eV": -6.6, "upper_mark_eV": -0.5}, "O 2p": {"electrons_per_atom": 5.1, "centre_eV": -4.16, "lower_mark_eV": -6.2, "upper_mark_eV": -2.4}}, "shares_within_0.3_eV_of_the_valence_band_top_percent": {"Ru 4d": 63, "O 2p": 33, "Hf 5d": 1, "the rest": 3}, "shares_within_0.3_eV_of_the_conduction_band_bottom_percent": {"Ru 4d": 68, "O 2p": 27, "Hf 5d": 2, "the rest": 3}, "shares_of_the_highest_filled_state_percent": {"Ru 4d": 60, "O 2p": 37, "the rest": 2}, "shares_of_the_lowest_empty_state_percent": {"Ru 4d": 71, "O 2p": 22, "Hf 5d": 3, "the rest": 4}}, "ground_state": {"method": "r²SCAN", "program": "our DFT code", "energy_above_hull_meV_per_atom": 34, "magnetic_order": "antiferromagnetic"}, "notes_on_the_results": {"notes": ["The remaining notes are on the crystal's structure and ground state.", "Without a U, the gap in r²SCAN of a compound with moments on an open d shell can be several times too narrow."]}, "run_times": {"this_property": ["Our DFT code, r²SCAN single point with density of states (24 atoms, 147 k-points, 1,014-point k-mesh for the density of states, spin-polarised): 1.7 min on 16 vCPUs (AMD EPYC)."]}}